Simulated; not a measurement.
{"formula": "Ba2Zn2Sb3", "space_group": "C2/m", "property": "electric field gradients and quadrupole couplings", "method": {"name": "r²SCAN+rVV10", "program": "dft", "known_error": "In our tests on 74 crystals, 83 quadrupole couplings of various elements lay typically 10% from the measured ones, and within 25% four times in five, though small ones can be far off."}, "notes": ["The gradients are for atoms at rest. Vzz is the tensor's principal value of largest size. A coupling is the size of eQVzz/h, for the isotope's tabulated quadrupole moment Q (Stone, IAEA, INDC(NDS)-0833, 2021). A site's number counts its element's sites in the structure's order.", "Spin–orbit coupling is left out, which can move the gradients at and beside Sb. In our tests it moved some heavy elements' by next to nothing, and Bi's in Bi₂Se₃ by over half."], "caution": "Some of these results are doubtful; see the notes after them.", "values": {"sites": {"Ba1": {"Vzz_1e21_V_per_m2": 2.84, "asymmetry": 0.57, "isotope": "137Ba", "quadrupole_coupling_size_MHz": 16.2, "highest_NQR_line_MHz": 8.53}, "Ba2": {"Vzz_1e21_V_per_m2": -3.15, "asymmetry": 0.34, "isotope": "137Ba", "quadrupole_coupling_size_MHz": 18.0, "highest_NQR_line_MHz": 9.15}, "Zn1": {"Vzz_1e21_V_per_m2": 2.21, "asymmetry": 0.55, "isotope": "67Zn", "quadrupole_coupling_size_MHz": 6.51, "highest_NQR_line_MHz": 1.86}, "Zn2": {"Vzz_1e21_V_per_m2": 1.15, "asymmetry": 0.66, "isotope": "67Zn", "quadrupole_coupling_size_MHz": 3.4, "highest_NQR_line_MHz": 0.951}, "Sb1": {"Vzz_1e21_V_per_m2": -9.24, "asymmetry": 0.33, "Vzz_axis": "at 81° to its shortest bond (to Zn)", "isotope": "121Sb", "quadrupole_coupling_size_MHz": 121, "highest_NQR_line_MHz": 35.7}, "Sb2": {"Vzz_1e21_V_per_m2": 8.81, "asymmetry": 0.96, "Vzz_axis": "along b", "isotope": "121Sb", "quadrupole_coupling_size_MHz": 116, "highest_NQR_line_MHz": 30.8}, "Sb3": {"Vzz_1e21_V_per_m2": 38.8, "asymmetry": 0.67, "Vzz_axis": "towards a neighbouring Sb", "isotope": "121Sb", "quadrupole_coupling_size_MHz": 510, "highest_NQR_line_MHz": 143}}}, "structure": {"cell": {"a": 17.961, "b": 4.674, "c": 13.042, "beta": 126.85}, "sites": [["Ba", "4i", 0.103, 0, 0.4417], ["Ba", "4i", 0.2388, 0, 0.8443], ["Zn", "4i", 0.0872, 0, 0.1427], ["Zn", "4i", 0.4621, 0, 0.193], ["Sb", "4i", 0.0996, 0, 0.9449], ["Sb", "4i", 0.3552, 0, 0.7163], ["Sb", "4i", 0.4219, 0, 0.3692]], "relaxed_in": "r²SCAN+rVV10", "starting_structure": "a calculated one, made by putting other elements into a structure from the Materials Project or the Crystallography Open Database and relaxing it with the learned potential PET-OMat"}, "ground_state": {"method": "r²SCAN+rVV10", "program": "dft", "energy_above_hull_meV_per_atom": 20, "magnetic_order": "none"}, "notes_on_the_results": {"notes": ["By Löwdin's projections, Sb1's p orbital along the axis of Vzz holds 1.47 electrons, and the two across it 1.41 each on average; Sb2's p orbital along the axis of Vzz holds 1.38 electrons, and the two across it 1.42 each on average; Sb3's p orbital along the axis of Vzz holds 0.98 electrons, and the two across it 1.41 each on average. These counts move charge from anions to cations, so they compare only between sites with like neighbours, and to about 0.03 electron. In our tests such counts followed large changes of a gradient, but not always those of about 10%.", "At Ba1, Ba2, Zn1 and Zn2, a coarser mesh of k-points may change the gradient by up to a quarter, or by 0.04 × 10²¹ V/m² where it is small.", "Where the asymmetry is near 1, Vzz's sign and axis say little.", "The remaining notes are on the crystal's structure and ground state.", "The ground state's bands, in r²SCAN+rVV10, touch or overlap only slightly, and that functional can close a real gap."]}, "run_times": {"this_property": ["r²SCAN+rVV10 single point with electric field gradients, 2 runs (14 atoms): 27 s (240 k-points) and 36 s (450 k-points) on 16 vCPUs (AMD EPYC).", "r²SCAN+rVV10 single point (14 atoms, 240 k-points): 33 s on 16 vCPUs (AMD EPYC).", "Together these used 26 vCPU-minutes."]}}